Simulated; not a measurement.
{"formula": "RbOsTeO6", "space_group": "P312", "property": "effective masses", "method": {"name": "r²SCAN without spin–orbit coupling or phonons, as the bare bands' conductivity masses, averaged over each edge's carriers at 300 K", "program": "The DFT code and BoltzTraP2 26.3.1", "known_error": "We have no test on magnets or on bands as narrow as its holes', whose masses depend strongly on the functional, and whose real carriers often hop as small polarons."}, "notes": ["A carrier's mass is the harmonic mean over directions.", "The distance to the next band is the least at one k-point, among the states within 0.1 eV of the edge.", "The masses are averaged over magnetic domains.", "Spin–orbit coupling on its heavy atoms can change the masses markedly.", "The moments are held in their order, which a real crystal may have lost at 300 K. Another order, even of nearly the same energy, can halve or double a heavy mass.", "Values are capped at 50 mₑ. A heavier mass is only rough, and the interpolation's noise can make it far too light.", "The remaining notes are on the crystal's structure and ground state.", "The magnetic orders were compared without spin–orbit coupling, which is strong on Os, and can change which is lowest.", "r²SCAN can choose the wrong magnetic order, or give one to a crystal that really has none."], "caution": "Some of these results are doubtful; see the notes after them.", "values": {"electron_mass_mₑ": 1.8, "electron_masses_by_direction_mₑ": {"in the ab plane": 1.2, "along c": 44}, "electron_density_of_states_mass_mₑ": 3.0, "effective_density_of_conduction_states_at_300_K_per_cm3": 1.3e+20, "distance_to_the_next_conduction_band_of_its_spin_eV": 0.58, "hole_mass_mₑ": 4.7, "hole_masses_by_direction_mₑ": {"in the ab plane": 3.2, "along c": "over 50"}, "hole_density_of_states_mass_mₑ": 6.6, "effective_density_of_valence_states_at_300_K_per_cm3": 4.3e+20, "distance_to_the_next_valence_band_of_its_spin_eV": 0.12}, "structure": {"cell": {"a": 5.229, "c": 6.358}, "sites": [["Rb", "1a", 0, 0, 0], ["Os", "1d", "1/3", "2/3", 0.5], ["Te", "1f", "2/3", "1/3", 0.5], ["O", "6l", -0.0014, 0.3774, 0.669]], "relaxed_in": "r²SCAN", "starting_structure": "a calculated one from the Alexandria database"}, "ground_state": {"method": "r²SCAN", "program": "dft", "energy_above_hull_meV_per_atom": 16, "magnetic_order": "antiferromagnetic"}, "notes_on_the_results": {"notes": ["Holes: 3.19 mₑ in the ab plane and 150 along c, with a harmonic mean of 4.74. Their density-of-states mass, with all bands and valleys, is 6.65 mₑ. At the edge's own wavevector, the next band of its spin lies 0.27 eV lower. Among the states within 0.1 eV of the edge, that vertical distance falls to about 0.12 eV.", "The gap of these bands, 0.79 eV, is well under HSE06's, 2.03, so their edges may be other states than the real ones, or have other shapes.", "The magnetic cell is twice as large as the crystal's primitive cell. That folds the bands, so the next band can be the same one, brought from another wavevector.", "The remaining notes are on the crystal's structure and ground state.", "A non-collinear magnetic order, of which none was calculated, is likely to be lower.", "Without a U, the gap in r²SCAN of a compound with moments on an open d shell can be several times too narrow."]}, "run_times": {"this_property": ["r²SCAN single point with band energies, 5 runs (18 atoms, 120 k-points, spin-polarised): from 66 s (bands at 62 k-points) to 1.9 min (bands at 320 k-points) on 16 vCPUs (Intel Xeon), summing to 7.3 min.", "BoltzTraP2, band interpolation and Boltzmann transport (18 atoms, 6 bands, 577 irreducible k-points): 6 s on 4 vCPUs (AMD EPYC).", "Together these used 1.9 vCPU-hours."]}}